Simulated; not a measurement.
{"formula": "LaRh(BO3)2", "space_group": "R-3", "property": "large polarons", "method": {"name": "r²SCAN, by Fröhlich's model and Feynman's solution of it, from the band masses, the Born charges and the vibrations at Γ", "program": "dft", "known_error": "In our tests on six simple semiconductors and halides, the electrons' coupling lay within 20% of the value that follows from measurements in five (listed by Devreese, arXiv:cond-mat/0004497) and was half of it in CuCl (whose measured phonon we took from memory), and holes, edges of d or f bands and compounds of Pb, Bi or Po weren't tested."}, "notes": ["Masses are in electron masses, at the polar phonons' energy from each band edge, and α is the Fröhlich coupling. The model leaves out short-range forces, which can trap a carrier whatever its α.", "Here k is in the reciprocal vectors of the cell that is given.", "The remaining notes are on the crystal's structure and ground state.", "In our tests on compounds of Rh, Ir, Pd, Pt or Au with oxygen or a halogen, the gap in r²SCAN was typically 30 to 50% narrower than HSE06's, which may itself be too wide."], "caution": "Some of these results are doubtful; see the notes after them.", "values": {"electron_frohlich_coupling": 4.18, "electron_polaron_binding_meV": 200, "electron_polaron_mass_m_e": 6.4, "hole_frohlich_coupling": 4.81, "hole_polaron_binding_meV": 232, "hole_polaron_mass_m_e": null, "mean_longitudinal_polar_phonon_meV": 45}, "structure": {"cell": {"a": 4.892, "c": 16.406}, "sites": [["La", "3a", 0, 0, 0], ["Rh", "3b", 0, 0, 0.5], ["B", "6c", 0, 0, 0.2349], ["O", "18f", 0.0381, 0.2979, 0.2398]], "relaxed_in": "r²SCAN", "starting_structure": "a calculated one from the Alexandria database"}, "ground_state": {"method": "r²SCAN", "program": "dft", "energy_above_hull_meV_per_atom": 43, "magnetic_order": "none"}, "notes_on_the_results": {"notes": ["ε∞ is 4.35 and ε₀ is 13.1, and 1/ε∞ − 1/ε₀, as a mean over directions, is 0.153. The longitudinal polar modes that screen most lie between 16 and 164 meV. One mean stands for them only roughly.", "Electrons, at the zone-boundary point k = (0, 0.5, 1): the conductivity mass is 1.8, and α uses ⟨√m⟩² = 2.0. Summed over the polar modes, α is 4.18, and with a mean phonon of 45 meV the length √(ħ/2mω) is 6.4 Å. The polaron is bound by 200 meV, and its mass is 6.4. With the band's anisotropy, the coupling is taken to add to the polaron's mass as α = 4.79 would in a round band. By direction and band, the masses run from about 1.2 to 6.4 or more, so one mass stands for them only roughly.", "Holes, at the zone-boundary point k = (0.5, 0, 0.5): the conductivity mass is 2.4, and α uses ⟨√m⟩² = 2.7. Summed over the polar modes, α is 4.81, and with a mean phonon of 45 meV the length √(ħ/2mω) is 5.6 Å. The polaron is bound by 232 meV, and its mass is 13. With the band's anisotropy, the coupling is taken to add to the polaron's mass as α = 5.63 would in a round band. By direction and band, the masses run from about 1.3 to 7.8 or more, so one mass stands for them only roughly. The polaron's mass counts as no value, since at so strong a coupling it rises steeply with any error in α, and the carrier may trap itself."]}, "run_times": {"this_property": ["r²SCAN DFPT Γ-point phonons, permittivity and Born charges with their ground state (10 atoms, 196 k-points, further k-points of its own for the field's response): 19 s on 16 vCPUs (Intel Xeon).", "r²SCAN single point with band energies, 2 runs (10 atoms, 81 k-points, bands at 189 k-points): 13 to 14 s each on 4 vCPUs (AMD EPYC).", "Together these used 6.9 vCPU-minutes."]}}